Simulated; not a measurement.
{"formula": "BaMgSbF", "space_group": "P4/nmm", "property": "infrared spectrum", "method": {"name": "r²SCAN+rVV10, from the harmonic vibrations at Γ and the Born charges, with the response to a field in r²SCAN", "program": "dft", "known_error": "In our tests of r²SCAN on 200 measured infrared and Raman lines of 41 crystals, half of the frequencies were within 1.6% and nine in ten within 7%, soft ones worst, but no intensity was compared with a measurement."}, "notes": ["By symmetry, the optical modes are 2A1g + 2B1g + 4Eg, seen in Raman spectra alone; and 3A2u + 3Eu, seen in infrared spectra alone.", "Only a few kinds of bond are examined in naming a mode's motion, so it may also stretch others.", "The lines are at their harmonic, transverse frequencies. Stability away from Γ wasn't calculated. Intensities are areas, averaged over directions and for a mole of the formula as it's written. A relative one has the largest as 100, and is null where symmetry forbids the line. Brackets give the direction of the field that is absorbed. Only the main shares of the kinetic energy are given.", "The values leave out spin–orbit coupling.", "The remaining notes are on the crystal's structure and ground state.", "The gap in r²SCAN+rVV10 is typically 20 to 30% too narrow, by our tests.", "With spin–orbit coupling a gap in r²SCAN+rVV10 is usually too narrow, so it needn't be nearer the real one than the gap without."], "structure": {"origin_choice": 2, "cell": {"a": 4.596, "c": 9.705}, "sites": [["Ba", "2c", 0.25, 0.25, 0.3616], ["Mg", "2a", 0.75, 0.25, 0], ["Sb", "2c", 0.25, 0.25, 0.8225], ["F", "2b", 0.75, 0.25, 0.5]], "relaxed_in": "r²SCAN+rVV10", "starting_structure": "a calculated one, made by putting other elements into a structure from the Materials Project or the Crystallography Open Database and relaxing it with the learned potential PET-OMat"}, "values": {"infrared_active_lines": 6, "strongest_line_cm-1": 201, "its_intensity_km_per_mol": 569, "total_intensity_km_per_mol": 1217, "highest_polar_longitudinal_frequency_cm-1": 309, "lines": [{"frequency_cm-1": 68, "symmetry": "Eu (⊥ c)", "relative_intensity": 7, "raman_active": false, "kinetic_energy": "Ba 44%, Sb 42%"}, {"frequency_cm-1": 73, "symmetry": "A2u (∥ c)", "relative_intensity": 10, "raman_active": false, "kinetic_energy": "Ba 48%, Sb 47%"}, {"frequency_cm-1": 82, "symmetry": "Eg", "relative_intensity": null, "raman_active": true, "kinetic_energy": "Ba 66%, Sb 32%"}, {"frequency_cm-1": 103, "symmetry": "Eg", "relative_intensity": null, "raman_active": true, "kinetic_energy": "Sb 65%, Ba 32%"}, {"frequency_cm-1": 107, "symmetry": "A1g", "relative_intensity": null, "raman_active": true, "kinetic_energy": "Ba 70%, Sb 30%"}, {"frequency_cm-1": 131, "symmetry": "A1g", "relative_intensity": null, "raman_active": true, "kinetic_energy": "Sb 70%, Ba 30%"}, {"frequency_cm-1": 200, "symmetry": "B1g", "relative_intensity": null, "raman_active": true, "kinetic_energy": "F 93%", "motion": "stretches Ba–F"}, {"frequency_cm-1": 201, "symmetry": "Eu (⊥ c)", "relative_intensity": 100, "raman_active": false, "kinetic_energy": "F 80%", "motion": "stretches Ba–F"}, {"frequency_cm-1": 205, "symmetry": "Eu (⊥ c)", "relative_intensity": 27, "raman_active": false, "kinetic_energy": "Mg 73%, Sb 17%"}, {"frequency_cm-1": 207, "symmetry": "B1g", "relative_intensity": null, "raman_active": true, "kinetic_energy": "Mg 93%"}, {"frequency_cm-1": 226, "symmetry": "Eg", "relative_intensity": null, "raman_active": true, "kinetic_energy": "F 98%", "motion": "stretches Ba–F"}, {"frequency_cm-1": 228, "symmetry": "A2u (∥ c)", "relative_intensity": 69, "raman_active": false, "kinetic_energy": "F 82%", "motion": "stretches Ba–F"}, {"frequency_cm-1": 262, "symmetry": "Eg", "relative_intensity": null, "raman_active": true, "kinetic_energy": "Mg 96%"}, {"frequency_cm-1": 292, "symmetry": "A2u (∥ c)", "relative_intensity": 1, "raman_active": false, "kinetic_energy": "Mg 74%"}]}, "ground_state": {"method": "r²SCAN+rVV10", "program": "dft", "energy_above_hull_meV_per_atom": 0, "magnetic_order": "none"}, "notes_on_the_results": {"notes": ["The Born charges, as means over directions and each element's atoms, are 3.07 for Ba, 1.37 for Mg, −2.52 for Sb and −1.91 for F. A line's dipole needn't follow from the mean Born charges, since their principal values run from 0.60 to 1.75 for Mg, from −2.96 to −1.66 for Sb and from −2.54 to −1.60 for F."]}, "run_times": {"this_property": ["r²SCAN+rVV10 finite-difference Γ-point phonons with their ground state (8 atoms, 72 k-points): 58 s on 16 vCPUs (Intel Xeon).", "r²SCAN DFPT permittivity and Born charges with their ground state (8 atoms, 72 k-points, 200-point k-mesh for the density and further k-points of its own for the field's response): 1.8 min on 4 vCPUs (AMD EPYC).", "Together these used 22 vCPU-minutes."]}}